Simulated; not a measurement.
{"formula": "Sr2Ca(PO4)2", "space_group": "R-3m", "property": "lattice thermal conductivity", "of": {"temperature_K": 300}, "method": {"name": "harmonic phonons by finite displacements in r²SCAN", "program": "Our DFT code for the forces and phonopy 4.13 for the interpolation, with our own scripts for the force constants and sums", "known_error": "In our tests of r²SCAN, 11 of 136 crystals with a measured structure had an imaginary mode, and in 7 crystals whose lowest mode was at 20i to 73i cm⁻¹, VASP's lay within 9 cm⁻¹ of it."}, "notes": ["Wavevectors q are in the reciprocal axes of the conventional cell.", "The remaining notes are on the crystal's structure and ground state.", "The gap in r²SCAN is typically 20 to 30% too narrow, by our tests."], "caution": "Some of these results are doubtful; see the notes after them.", "values": {"conductivity_W_per_m_K": null}, "structure": {"cell": {"a": 5.348, "c": 19.52}, "sites": [["Sr", "6c", 0, 0, 0.2049], ["Ca", "3a", 0, 0, 0], ["P", "6c", 0, 0, 0.4037], ["O", "6c", 0, 0, 0.3258], ["O", "18h", 0.1576, 0.8424, 0.5696]], "relaxed_in": "r²SCAN", "starting_structure": "a calculated one, made by putting other elements into a structure from the Materials Project or the Crystallography Open Database and relaxing it with the learned potential PET-OMat"}, "ground_state": {"method": "r²SCAN", "program": "our DFT code", "energy_above_hull_meV_per_atom": 14, "magnetic_order": "none"}, "notes_on_the_results": {"notes": ["No conductivity was calculated, since the Boltzmann equation needs every phonon to be real.", "There are imaginary modes at 2 of the 4 wavevectors that were calculated. The lowest calculated mode is 55i cm⁻¹ at q = (0, 0, 3/2). It has 62% of its kinetic energy on O and 36% on Ca, and moves the atoms mostly perpendicular to c. O moves furthest. So the crystal would distort at 0 K, unless zero-point motion prevents it. Heat can make such a structure stable, which harmonic phonons can't show."]}, "run_times": {"this_property": ["Our DFT code, r²SCAN single point, 13 runs (13 atoms, 128 k-points): 8 to 23 s each on 4 vCPUs (AMD EPYC), summing to 4.2 min.", "Our DFT code, r²SCAN single point, 32 runs (26 atoms, 64 k-points): 11 to 17 s each on 16 vCPUs (AMD EPYC), summing to 7.1 min.", "Our DFT code, r²SCAN DFPT permittivity and Born charges with their ground state (13 atoms, 108 k-points, further k-points of its own for the field's response): 22 s on 4 vCPUs (Intel Xeon Platinum 8488C).", "phonopy, phonon spectrum and thermal properties from given force constants (13 atoms): 4 s on 4 vCPUs (AMD EPYC).", "phonopy, phonon density of states from given force constants (13 atoms): 3 s on 4 vCPUs (AMD EPYC).", "Together these used 2.2 vCPU-hours."]}}